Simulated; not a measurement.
{"formula": "Ni(VO)2(PO4)2", "space_group": "P2_1/c", "property": "magnetic ground state among collinear orders", "method": {"name": "r²SCAN+U (U = 2.4 eV on Ni and 1 eV on V)", "program": "dft", "known_error": "On oxides and halides with a U in our tests, it told rightly whether a magnet has a net moment or is an antiferromagnet in 158 of 184, missed measured ordered moments by 0.3 μB on average, and gave an order to 10 of 11 that really have none. Its competing phases and elements may have used one too. Put on one zero, their energies agreed within 0.13 meV per atom in nine of ten, but about one magnetic run in fifty ended in another state."}, "notes": ["The moments are spins alone, and a site's is that within a sphere whose radius is about 0.4 of its atom's shortest bond.", "A label such as O2 counts that element's sites, in the structure's order.", "In our tests on oxides, the gap in r²SCAN with a U missed measured ones by 0.5 eV on average, and was about as often too wide as too narrow."], "caution": "Some of these results are doubtful; see the notes after them.", "structure": {"cell": {"a": 6.331, "b": 7.277, "c": 7.358, "beta": 89.92}, "sites": [["Ni", "2a", 0, 0, 0], ["V", "4e", 0.2568, 0.22, 0.3298], ["P", "4e", 0.2516, 0.6232, 0.127], ["O", "4e", 0.0585, 0.7469, 0.6211], ["O", "4e", 0.2224, 0.0042, 0.794], ["O", "4e", 0.2287, 0.1596, 0.1141], ["O", "4e", 0.2615, 0.5088, 0.9542], ["O", "4e", 0.4454, 0.7458, 0.1467]], "relaxed_in": "r²SCAN+U (U = 2.4 eV on Ni and 1 eV on V)", "starting_structure": "a calculated one from the Materials Project"}, "values": {"magnetic_order": "antiferromagnetic", "kind_of_order_is_decided_in_this_method": true, "net_moment_μB_per_formula_unit": 0.0, "site_moments_μB": {"Ni": [1.7, -1.7], "V": [0.75, -0.75], "O2": [0.03, -0.03], "O3": [0.07, -0.07]}, "list_of_orders": [{"order": "the ground state's order (spins opposed in none of the Ni–V pairs at 2.89 Å and all of the V–V pairs at 4.91 Å)", "energy_meV_per_magnetic_atom": -1.9}, {"order": "spins opposed in half of the Ni–V pairs at 2.89 Å and half of the V–V pairs at 4.91 Å", "energy_meV_per_magnetic_atom": -1.3}, {"order": "spins opposed in all of the Ni–V pairs at 2.89 Å and none of the V–V pairs at 4.91 Å", "energy_meV_per_magnetic_atom": -1.2}, {"order": "parallel spins", "energy_meV_per_magnetic_atom": 0}, {"order": "Ni opposed to V (spins opposed in all of the Ni–V pairs at 2.89 Å and none of the V–V pairs at 4.91 Å)", "energy_meV_per_magnetic_atom": 12.1}]}, "ground_state": {"method": "r²SCAN+U", "program": "dft", "energy_above_hull_meV_per_atom": 0}, "notes_on_the_results": {"notes": ["By their coarse meshes of k-points, the list's energies can be several meV off.", "Spins are parallel out to 3.70 Å, and opposed in all of the V–V pairs at 4.91 Å and in none at 5.02 Å. The spins form (100) layers 1.6 to 3.1 Å apart, three up and three down.", "This is the lowest state found from 21 collinear starts. The list's distances and energies, per Ni or V atom, are from rougher runs with fewer k-points, on the structure relaxed from parallel spins. With the full k-points, and relaxed only where that promised a gain, this state lies 1.9 meV per Ni or V atom below parallel spins. Relaxing this order promised next to no gain, so its structure is the one to which the parallel start relaxed. The list leaves out further states, from +1.0 up.", "The electrons with a U may settle in several states, and this is the lowest that a search found in this cell."]}}